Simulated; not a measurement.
{"material": "amorphous SiO₂/largely crystalline HfO₂ with an oxide layer of 75% Be and 25% Ca", "family": "dipole layers between amorphous silica and largely crystalline hafnia", "design": {"dopant": "Be", "codopant": "Ca", "share": 25}, "added_cations_1e14_per_cm2": {"Be": 5.44, "Ca": 1.81}, "method": "Learned potentials made this structure. NEP89 quenched the two films, and PET-MAD relaxed them, and then, with every mass set to 25 u, melted the middle of the stack at 5000 K, held it at 3200 K for 4.5 ps, cooled it to 1400 K in 9 ps and then to 100 K, and relaxed it. r²SCAN at 500 eV (PAW, Γ point, dipole correction) then relaxed it for up to 12 steps, towards 0.12 eV/Å. Atoms tagged 0 stayed where the potentials put them, and those tagged 2 moved as one body. The undoped stacks' and crystalline oxides' values were calculated beforehand in the DFT code, with the same PAW files. A threshold shift is the vacuum step of a blank, which is the same stack with a layer of HfO₂, less this stack's.", "check_against_measurements": "This method missed its check: for six elements, differences between mean shifts were 0.32 V off, where 0.25 was allowed and predicting no change gives 0.44. That supports a large change's direction, and not its size. The other quantities are unchecked. No measured shift was compared for Be. No measured shift was compared for Ca.", "limits": "There is no silicon channel, gate metal or fixed charge, and the layer was put at the interface by hand. The potentials have no explicit long-range electrostatics. PET-MAD's energies favour large dipoles more than r²SCAN's do, so it probably exaggerates differences between layers. The slab's free faces can set its gap. The melt's height is fixed by an assumed volume for each oxide, which the added thickness mostly repeats.", "note": "This is one small glass. Its step scatters from glass to glass by 0.6 to 1.2 V, depending on the layer, so only the mean of many is a prediction. A state's shares are as the DFT code divides it among the atoms, and another division would give other shares.", "zero_of_the_shifts": "The blank only adds HfO₂ to HfO₂, which should shift nothing, yet its vacuum step lies 0.26 ± 0.05 V from that of the stack with no layer, for an unknown cause. So the zero of these shifts is unsure by about that much, and those from the blank were mostly more negative than the measured ones. This layer's mean shift is negative from the blank and positive from the stack with no layer, so the calculation doesn't show which way it moves a threshold.", "threshold_shift_of_all_cells_V": {"mean": -0.222, "standard_error": 0.069, "cells": 128, "mean_from_the_stack_with_no_layer": 0.042}, "r2SCAN": {"vacuum_step_hafnia_less_silica_eV": -0.756, "slab_gap_eV": 4.413, "highest_filled_state_shares": {"O": 0.93, "Si": 0.01, "Hf": 0.02, "Be": 0.03, "Ca": 0.0}, "lowest_empty_state_shares": {"O": 0.41, "Si": 0.0, "Hf": 0.59, "Be": 0.0, "Ca": 0.0}, "threshold_shift_V": -0.706, "largest_force_left_eV_per_angstrom": 0.094, "dopants": {"Be": {"effective_coordination_number": 2.78, "oxygen_bond_angstrom": 1.554, "share_of_its_oxygens_on_Si": 0.64, "share_of_its_oxygens_on_Hf": 0.43}, "Ca": {"effective_coordination_number": 4.87, "oxygen_bond_angstrom": 2.331, "share_of_its_oxygens_on_Si": 0.22, "share_of_its_oxygens_on_Hf": 0.78}}, "Si_O_Si_bridges": 42, "oxygens_on_one_Si": 12, "O_O_bonds": 0}, "structure_from_the_learned_potentials": {"cell_angstrom": [10.5, 10.5, 28.0], "elements": "O Si O O O O O O O O O O O Si Si Si O O Si Si O O O O Si Si O Si Si O Si O Si O O O O Si O Si Si O O O Si O O O O O Si O O O O O O O Si O Si O Si O O Si Si Si Si O O O Hf O O Hf Hf O O O O O O O O O O O O Hf O O O Hf O Hf O O O O O O Hf O Hf O O Hf Hf Hf O O Hf O O O Hf Hf O O O O Hf O Hf Hf O Hf O Hf O Hf O O Hf Hf O O O Hf O O O Hf O O O Be Ca Be Be Be O Ca Be Be O O O O", "tags": "0110011100010000110011011111000110010011100000101001011000011110001100111112112222211121222111121121222111221121222211221121212211222112221112121111111111111111", "positions_angstrom": [[9.02, 7.674, 6.158], [6.406, 4.865, 15.505], [3.021, 7.57, 10.908], [6.569, 7.898, 8.768], [5.704, 0.952, 7.81], [8.168, 8.128, 10.852], [0.3, 3.457, 15.306], [2.86, 1.453, 9.968], [7.184, 9.766, 6.22], [5.627, 4.313, 5.592], [6.888, 3.154, 7.476], [6.954, 9.612, 12.695], [9.786, 10.264, 6.118], [10.114, 6.482, 6.496], [3.222, 9.884, 6.438], [6.782, 3.162, 5.848], [4.978, 5.189, 14.831], [2.174, 9.706, 14.136], [4.653, 4.762, 6.858], [9.652, 3.538, 6.132], [5.607, 6.01, 10.402], [0.53, 7.136, 10.47], [3.261, 10.345, 7.99], [5.426, 2.522, 9.869], [5.727, 5.697, 11.967], [1.834, 7.861, 9.798], [1.709, 9.47, 9.798], [7.667, 8.124, 12.431], [9.175, 4.836, 8.754], [6.327, 1.685, 5.358], [5.993, 0.391, 6.286], [7.13, 10.352, 10.212], [1.757, 0.673, 14.605], [0.166, 2.249, 5.991], [3.303, 5.57, 6.433], [9.872, 5.845, 12.542], [5.41, 5.811, 7.823], [2.508, 6.942, 6.85], [5.974, 4.012, 16.887], [6.413, 2.995, 13.309], [7.667, 8.94, 9.499], [2.224, 7.022, 8.442], [3.272, 8.268, 6.358], [9.987, 6.098, 8.088], [8.67, 9.215, 6.648], [1.891, 0.118, 5.817], [6.554, 6.928, 12.628], [4.352, 3.371, 7.694], [7.132, 1.714, 12.485], [10.084, 5.055, 5.686], [0.534, 0.724, 6.52], [9.976, 4.639, 10.172], [1.067, 7.062, 6.138], [4.946, 0.624, 11.499], [6.345, 4.25, 12.255], [8.748, 9.251, 8.27], [8.274, 3.358, 5.276], [9.363, 3.619, 7.716], [5.638, 2.512, 8.283], [3.642, 3.013, 11.741], [6.547, 0.361, 11.692], [4.114, 5.638, 12.382], [0.166, 5.71, 11.194], [4.597, 10.316, 5.718], [0.81, 0.624, 8.15], [6.348, 6.304, 9.023], [4.2, 1.903, 10.788], [2.775, 6.521, 12.077], [2.168, 0.381, 9.04], [7.698, 5.417, 9.018], [8.816, 8.031, 13.57], [1.797, 5.228, 11.601], [3.11, 5.647, 15.196], [7.21, 3.687, 14.601], [7.193, 8.758, 19.052], [1.992, 0.732, 22.291], [10.437, 2.186, 16.954], [0.269, 3.561, 18.904], [3.741, 7.131, 22.722], [3.741, 9.938, 22.663], [7.24, 9.94, 22.671], [7.243, 1.882, 22.721], [3.742, 4.689, 22.668], [0.176, 6.062, 18.458], [7.258, 3.557, 19.082], [10.35, 0.863, 18.563], [8.982, 4.736, 20.715], [10.076, 6.106, 15.231], [8.99, 7.457, 20.907], [8.991, 0.735, 22.293], [5.49, 9.984, 20.71], [3.697, 0.829, 18.724], [1.313, 1.734, 13.454], [5.452, 10.299, 18.61], [7.393, 6.102, 18.577], [1.992, 5.983, 22.295], [0.138, 8.911, 19.056], [3.044, 1.569, 15.256], [8.98, 9.984, 20.709], [2.167, 6.427, 16.878], [7.239, 4.691, 22.676], [5.49, 4.735, 20.714], [5.493, 0.734, 22.295], [3.676, 7.66, 15.335], [5.416, 5.083, 18.658], [3.884, 8.867, 19.145], [3.741, 1.879, 22.721], [0.242, 3.32, 21.195], [7.209, 2.348, 17.437], [1.76, 10.438, 18.642], [1.989, 4.731, 20.713], [8.976, 3.885, 16.918], [3.743, 8.569, 21.192], [1.992, 2.205, 20.904], [5.492, 7.456, 20.91], [1.989, 9.98, 20.708], [3.663, 7.817, 17.447], [9.095, 4.925, 18.679], [0.239, 9.939, 22.661], [0.242, 7.131, 22.721], [2.096, 9.172, 17.194], [1.818, 1.739, 17.534], [0.242, 8.568, 21.191], [8.687, 8.82, 16.827], [7.242, 3.325, 21.198], [8.888, 9.997, 18.576], [7.243, 7.133, 22.724], [3.742, 3.32, 21.195], [8.623, 1.221, 16.565], [2.023, 5.019, 18.46], [0.243, 1.88, 22.72], [8.99, 5.985, 22.298], [5.494, 2.207, 20.909], [5.244, 6.499, 17.24], [6.997, 7.588, 17.227], [5.492, 5.984, 22.299], [8.992, 2.208, 20.907], [0.24, 4.689, 22.666], [2.885, 4.149, 16.684], [3.684, 2.296, 17.237], [3.894, 3.571, 18.953], [1.991, 7.454, 20.906], [3.598, 6.154, 18.964], [7.241, 8.574, 21.195], [5.513, 1.378, 17.058], [7.277, 0.834, 18.809], [7.323, 6.16, 15.749], [2.884, 4.117, 12.334], [0.287, 7.69, 16.924], [1.234, 3.094, 14.155], [2.766, 8.353, 14.333], [3.595, 2.57, 14.144], [2.58, 3.946, 13.888], [8.936, 10.128, 14.933], [9.61, 6.624, 13.856], [9.863, 4.656, 15.636], [2.251, 7.02, 13.505], [0.434, 0.58, 15.593], [5.493, 9.008, 17.055], [5.06, 2.469, 13.929]]}, "structure_after_r2SCAN": {"cell_angstrom": [10.5, 10.5, 28.0], "elements": "O Si O O O O O O O O O O O Si Si Si O O Si Si O O O O Si Si O Si Si O Si O Si O O O O Si O Si Si O O O Si O O O O O Si O O O O O O O Si O Si O Si O O Si Si Si Si O O O Hf O O Hf Hf O O O O O O O O O O O O Hf O O O Hf O Hf O O O O O O Hf O Hf O O Hf Hf Hf O O Hf O O O Hf Hf O O O O Hf O Hf Hf O Hf O Hf O Hf O O Hf Hf O O O Hf O O O Hf O O O Be Ca Be Be Be O Ca Be Be O O O O", "tags": "0110011100010000110011011111000110010011100000101001011000011110001100111112112222211121222111121121222111221121222211221121212211222112221112121111111111111111", "positions_angstrom": [[9.02, 7.674, 6.158], [6.502, 4.716, 15.413], [3.036, 7.539, 10.901], [6.569, 7.898, 8.768], [5.704, 0.952, 7.81], [8.19, 8.078, 10.823], [0.394, 3.323, 15.22], [2.88, 1.45, 9.949], [7.184, 9.766, 6.22], [5.627, 4.313, 5.592], [6.888, 3.154, 7.476], [6.993, 9.566, 12.652], [9.786, 10.264, 6.118], [10.114, 6.482, 6.496], [3.222, 9.884, 6.438], [6.782, 3.162, 5.848], [5.082, 5.031, 14.727], [2.31, 9.593, 14.03], [4.653, 4.762, 6.858], [9.652, 3.538, 6.132], [5.588, 5.986, 10.383], [0.548, 7.109, 10.481], [3.261, 10.345, 7.99], [5.463, 2.504, 9.865], [5.733, 5.654, 11.944], [1.844, 7.851, 9.808], [1.717, 9.46, 9.794], [7.682, 8.067, 12.398], [9.175, 4.836, 8.754], [6.327, 1.685, 5.358], [5.993, 0.391, 6.286], [7.151, 10.32, 10.174], [1.876, 0.551, 14.499], [0.166, 2.249, 5.991], [3.303, 5.57, 6.433], [9.874, 5.76, 12.515], [5.41, 5.811, 7.823], [2.508, 6.942, 6.85], [6.096, 3.856, 16.789], [6.476, 2.926, 13.207], [7.681, 8.913, 9.49], [2.224, 7.022, 8.442], [3.272, 8.268, 6.358], [9.987, 6.098, 8.088], [8.67, 9.215, 6.648], [1.891, 0.118, 5.817], [6.554, 6.893, 12.594], [4.352, 3.371, 7.694], [7.188, 1.67, 12.361], [10.084, 5.055, 5.686], [0.534, 0.724, 6.52], [9.998, 4.611, 10.146], [1.067, 7.062, 6.138], [4.966, 0.566, 11.451], [6.375, 4.21, 12.188], [8.748, 9.251, 8.27], [8.274, 3.358, 5.276], [9.363, 3.619, 7.716], [5.638, 2.512, 8.283], [3.694, 2.994, 11.693], [6.572, 0.309, 11.645], [4.123, 5.603, 12.367], [0.189, 5.666, 11.182], [4.597, 10.316, 5.718], [0.81, 0.624, 8.15], [6.348, 6.304, 9.023], [4.235, 1.864, 10.764], [2.778, 6.48, 12.058], [2.168, 0.381, 9.04], [7.698, 5.417, 9.018], [8.828, 7.935, 13.534], [1.817, 5.18, 11.563], [3.221, 5.499, 15.132], [7.308, 3.56, 14.493], [7.288, 8.569, 18.957], [2.094, 0.534, 22.195], [10.539, 2.026, 16.863], [0.366, 3.372, 18.795], [3.843, 6.933, 22.627], [3.843, 9.74, 22.568], [7.342, 9.742, 22.575], [7.345, 1.683, 22.626], [3.844, 4.49, 22.573], [0.276, 5.882, 18.38], [7.358, 3.379, 18.991], [10.443, 0.666, 18.435], [9.084, 4.537, 20.619], [10.092, 5.962, 15.188], [9.093, 7.258, 20.812], [9.093, 0.536, 22.198], [5.592, 9.785, 20.614], [3.797, 0.659, 18.646], [1.46, 1.627, 13.348], [5.552, 10.132, 18.521], [7.504, 5.925, 18.457], [2.094, 5.785, 22.2], [0.246, 8.72, 18.958], [3.148, 1.446, 15.166], [9.083, 9.786, 20.614], [2.257, 6.268, 16.794], [7.342, 4.492, 22.581], [5.593, 4.536, 20.618], [5.595, 0.535, 22.199], [3.787, 7.507, 15.247], [5.521, 4.906, 18.568], [3.969, 8.701, 19.048], [3.844, 1.681, 22.625], [0.345, 3.121, 21.1], [7.309, 2.171, 17.348], [1.868, 10.259, 18.548], [2.091, 4.532, 20.617], [9.066, 3.729, 16.824], [3.846, 8.37, 21.097], [2.095, 2.006, 20.808], [5.594, 7.258, 20.814], [2.091, 9.781, 20.612], [3.759, 7.655, 17.358], [9.195, 4.751, 18.595], [0.342, 9.74, 22.565], [0.345, 6.933, 22.625], [2.196, 9.017, 17.081], [1.918, 1.564, 17.445], [0.344, 8.37, 21.096], [8.783, 8.656, 16.735], [7.344, 3.126, 21.102], [8.995, 9.797, 18.504], [7.345, 6.934, 22.628], [3.845, 3.122, 21.099], [8.72, 1.085, 16.438], [2.125, 4.85, 18.377], [0.346, 1.681, 22.624], [9.092, 5.787, 22.203], [5.596, 2.008, 20.814], [5.338, 6.328, 17.156], [7.087, 7.424, 17.128], [5.595, 5.786, 22.204], [9.094, 2.01, 20.812], [0.343, 4.491, 22.571], [3.027, 3.999, 16.606], [3.776, 2.121, 17.161], [4.001, 3.391, 18.864], [2.094, 7.255, 20.81], [3.695, 5.977, 18.882], [7.343, 8.375, 21.1], [5.609, 1.211, 16.982], [7.394, 0.649, 18.705], [7.403, 6.024, 15.631], [2.921, 4.074, 12.288], [0.38, 7.515, 16.848], [1.317, 2.972, 14.07], [2.844, 8.227, 14.293], [3.669, 2.454, 14.05], [2.645, 3.847, 13.828], [9.036, 9.985, 14.86], [9.599, 6.505, 13.837], [9.936, 4.496, 15.57], [2.239, 6.939, 13.486], [0.543, 0.459, 15.467], [5.587, 8.844, 16.968], [5.13, 2.364, 13.81]]}, "run_times": ["melt and quench of 2 cells with the learned potential PET-MAD, 64 runs (160 atoms): 3,147 to 11,234 s each on 4 vCPUs (AMD EPYC, Intel Xeon).", "r²SCAN relaxation, 128 runs (160 atoms): 100 to 1,109 s each on 16 vCPUs (AMD EPYC, Intel Xeon).", "HSE06 single point, 4 runs (160 atoms): 388 to 697 s each on 16 vCPUs (AMD EPYC, Intel Xeon)."]}